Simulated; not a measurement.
{"material": "A free film of monoclinic (P2₁/c) Hf0.5Zr0.5O2 with (111) faces, 5 layers of cations thick, at its crystal's own lattice, with 1 × (HCl taken up) on each face of the cell", "series": ["A free film of monoclinic (P2₁/c) Hf0.5Zr0.5O2 with (111) faces, 5 layers of cations thick, at its crystal's own lattice, with both faces ended alike. What changes is the ending.", "A free film of a compound in the phase monoclinic (P2₁/c) with (111) faces, 5 layers of cations thick, at its crystal's own lattice, with 1 × (HCl taken up) on each face of the cell. What changes is the compound.", "A free film of Hf0.5Zr0.5O2 with faces that come from the fluorite cube's {111}, 5 layers of cations thick, at its crystal's own lattice, with 1 × (HCl taken up) on each face of the cell. What changes is the phase and its face.", "A free film of monoclinic (P2₁/c) Hf0.5Zr0.5O2 with (111) faces, 5 layers of cations thick, at its crystal's own lattice, with n × (HCl taken up) on each face of the cell. What changes is the number n."], "method": "Plane-wave PAW DFT in VASP 6.6.1, with static nuclei and a 600 eV cutoff, on a neutral periodic film of Zr10Hf10O40Cl2H2 with 14 Å of vacuum and a dipole correction. It was cut from the crystal's r²SCAN+rVV10 structure (indexed on a cell of 5.107, 5.209 and 5.268 Å at 90.0°, 99.2° and 90.0°), with a face of 7.295 × 7.409 Å at 115.0°. Hf and Zr fill alternate planes, which cross the film. Energies are on a 1×2 k-mesh that is shifted off Γ. Levels are on a 2×2 one with Γ, which can miss a band's edge, and so are HSE06's energies, as differences from r²SCAN+rVV10's. One-shot HSE06 is HSE06's energy and levels on r²SCAN+rVV10's orbitals, without self-consistency. There is no vibrational energy, substrate or electrode. The learned potential PET-MAD, with an electrostatic term of ours, relaxed 895 arrangements of a face on 1 cut of the crystal, with the inside held, and then 48 whole films. With its steps, r²SCAN+rVV10 relaxed 3 structures, and this is the lowest that keeps the phase. The others ended +0.06 and +0.09 eV from it. No larger cell was searched, and no other phase unless the film fell into it. Every atom was free, with no symmetry. The other functionals' values are single points on that structure and on its crystal's. By our own marks, a film keeps its phase if at most a twentieth of its middle layers' bonds break, as few are new, and as vectors they lie within 0.42 Å of the crystal's on average. A bond that moves by over 1.2 Å counts as broken.", "known_errors": ["We have no measured energy for this sort of ending.", "The crystals' ionisation energies in HSE06, one-shot or self-consistent, against 9 from photoemission on oxides and GaN: 7% off on average (our mark is 10%), and 3 are too large in size; the changes between them are 71% off (mark 50%), and 24 of 27 go the right way. This missed our marks.", "A search with twice the effort, from another seed, found a lower form, by over 0.02 J/m², in 3 of 34 films with an ending or moved ions that keep their phase. The largest gain was 0.09 J/m², or 8% of their mean surface energy.", "The records give the forms so found, but a film with no such start may have missed as much.", "With hydrogen on the faces, the levels depend on which of several nearly tied arrangements is lowest. In 33 of our first 94 watered films with several forms, those within 0.1 eV of each other differed by over 0.5 eV in the vacuum's step, and by up to 1.9 eV, or 30% of an ionisation energy.", "In PBEsol, Quantum ESPRESSO's energies for each area differ from VASP's by 1.1% on average, in 82 of our bare films.", "On average over the 306 of our bare Hf0.5Zr0.5O2 films that had both, one-shot HSE06 differs from self-consistent HSE06 by 0.2% in the energy for each area, +0.05 eV (+0.6%) in the ionisation energy and +0.13 eV (+2.4%) in the gap."], "thickness_at_the_crystal's_density_nm": 1.41, "r²SCAN+rVV10_phase": "Of the 56 bonds that its middle has as cut, it has broken 0, and it has made 0 new. As vectors they lie 0.06 Å from the crystal's. The coordination there is 6.7. So it keeps its phase.", "energies": {"about": "The film's energy over that of its crystal and the gases, for the area of its two faces, so it's their mean. The cell takes up 2 HCl, as free molecules at 0 K.", "surface_energy_J_per_m2": {"r²SCAN+rVV10": 0.969, "r²SCAN": 0.792, "PBEsol": 0.746, "LDA": 0.87, "one-shot HSE06": 0.717, "spread_as_percent_of_the_main_value": 26}, "the_compound's_usual_phase": "monoclinic (P2₁/c)", "the_film's_energy_over_that_phase's_crystal_and_the_gases_meV_per_cation": {"r²SCAN+rVV10": 296.4, "r²SCAN": 242.0, "PBEsol": 228.1, "LDA": 266.0, "one-shot HSE06": 219.1}, "coverage": "2.04 × (HCl taken up) per nm²", "energy_of_the_change_from_the_bare_film_eV": {"for": "each (HCl taken up)", "r²SCAN+rVV10": -2.061, "r²SCAN": -1.892, "PBEsol": -1.815, "LDA": -2.166, "one-shot HSE06": -1.765, "methods_agree_on_the_sign": "yes"}}, "r²SCAN+rVV10_stress": {"about": "The film's stress beyond its crystal's, as the mean of its two faces. It's positive where a face would shrink, and x is along the cell's first axis.", "surface_stress_N_per_m": {"xx": 4.13, "yy": 0.84, "xy": -1.02}}, "levels_eV": {"the_top's_vacuum_over_the_bottom's": {"r²SCAN+rVV10": 0.03, "r²SCAN": 0.03, "PBEsol": 0.03, "LDA": 0.02}, "about_the_edges": "Against the vacuum beside each face. The film's own edges are its last filled and first empty levels, wherever in the film they lie. The crystal's edges are those of the bulk, placed by the mean potential at the middle layers' cations, so they leave out surface states and confinement.", "the_film's_own_edges": {"r²SCAN+rVV10": {"top": {"ionisation_energy": 7.77, "electron_affinity": 3.67}, "bottom": {"ionisation_energy": 7.74, "electron_affinity": 3.64}, "gap": 4.1}, "one-shot HSE06": {"top": {"ionisation_energy": 8.47, "electron_affinity": 3.21}, "bottom": {"ionisation_energy": 8.44, "electron_affinity": 3.19}, "gap": 5.25}}, "the_crystal's_edges": {"r²SCAN+rVV10": {"top": {"ionisation_energy": 8.11, "electron_affinity": 3.84}, "bottom": {"ionisation_energy": 8.08, "electron_affinity": 3.81}, "gap": 4.27}, "one-shot HSE06": {"top": {"ionisation_energy": 8.84, "electron_affinity": 3.4}, "bottom": {"ionisation_energy": 8.81, "electron_affinity": 3.37}, "gap": 5.45}}, "change_in_the_crystal's_ionisation_energy_from_the_bare_film_as_the_faces'_mean": {"r²SCAN+rVV10": 0.82, "one-shot HSE06": 0.82, "methods_agree_on_the_sign": "yes"}}, "r²SCAN+rVV10_structure": {"about": "Coordinations are Hoppe's effective ones, with their weighted bond lengths. An anion's charge is Bader's, with its hydrogens'. A face's anions are those down to 1.2 Å under its outer layer of cations.", "space_group_within_0.05_A": "P1", "its_cut_leaves_two_like_faces": true, "the_crystal": {"coordination": 6.7, "bond_A": 2.134, "bader_charge_e": 2.66, "anions": ["4 O on 3 cations at 2.09 Å, -1.31 e", "4 O on 4 cations at 2.20 Å, -1.36 e"]}, "layers_of_cations_from_the_top": {"coordination": [5.9, 6.6, 6.7, 6.6, 5.9], "bond_A": [2.139, 2.128, 2.132, 2.129, 2.136], "bader_charge_e": [2.64, 2.66, 2.66, 2.66, 2.64]}, "spacings_between_them_A": [2.835, 2.834, 2.836, 2.83], "their_changes_from_the_crystal's_percent": [0.4, 0.3, 0.4, 0.2], "each_face's_anions_and_any_foreign_ones_inside": {"top": ["1 Cl on 1 cation at 2.50 Å, -0.68 e", "1 O on 2 cations at 2.01 Å, -1.28 e", "4 O on 3 cations at 2.13 Å, -1.32 e", "2 O on 4 cations at 2.20 Å, -1.34 e", "1 OH on 2 cations at 2.13 Å, -0.69 e"], "bottom": ["1 Cl on 1 cation at 2.48 Å, -0.68 e", "1 O on 2 cations at 2.01 Å, -1.27 e", "4 O on 3 cations at 2.13 Å, -1.31 e", "2 O on 4 cations at 2.20 Å, -1.34 e", "1 OH on 2 cations at 2.13 Å, -0.69 e"]}, "cell_A": [[7.295, 0.0, 0.0], [-3.13, 6.715, 0.0], [0.0, 0.0, 30.0]], "fractional_positions": {"Cl": "0.7253 0.4984 0.7666; 0.8294 0.6580 0.2334", "H": "0.4489 0.2951 0.7468; 0.1096 0.8477 0.2525", "O": "0.3288 0.2373 0.7275; 0.9874 0.3363 0.7153; 0.5263 0.9706 0.7125; 0.9582 0.8571 0.7046; 0.1773 0.6733 0.6732; 0.5739 0.5329 0.6686; 0.1319 0.1675 0.6548; 0.7573 0.2664 0.6503; 0.7104 0.9107 0.6319; 0.3450 0.0005 0.6244; 0.8958 0.6479 0.6184; 0.2965 0.5014 0.6116; 0.5328 0.3339 0.5766; 0.9377 0.1800 0.5692; 0.4835 0.8228 0.5637; 0.1371 0.9240 0.5540; 0.0560 0.5598 0.5386; 0.7115 0.6666 0.5320; 0.2588 0.3157 0.5213; 0.6599 0.1620 0.5166; 0.8972 0.9926 0.4819; 0.2983 0.8340 0.4764; 0.8445 0.4826 0.4676; 0.5060 0.5897 0.4604; 0.4249 0.2258 0.4449; 0.0716 0.3260 0.4357; 0.6191 0.9686 0.4282; 0.0244 0.8207 0.4221; 0.2610 0.6535 0.3875; 0.6616 0.5021 0.3795; 0.2108 0.1487 0.3750; 0.8521 0.2387 0.3665; 0.8049 0.8828 0.3484; 0.4253 0.9839 0.3447; 0.9838 0.6155 0.3292; 0.3788 0.4803 0.3260; 0.5987 0.2982 0.2943; 0.0318 0.1788 0.2849; 0.5688 0.8117 0.2844; 0.2317 0.9067 0.2713", "Hf": "0.8076 0.0521 0.6912; 0.2667 0.9810 0.6903; 0.6219 0.6437 0.6013; 0.1781 0.7108 0.5958; 0.9806 0.3034 0.5033; 0.5480 0.3784 0.5027; 0.3452 0.9660 0.4122; 0.9042 0.0319 0.4069; 0.2892 0.7132 0.3166; 0.7025 0.6161 0.3111", "Zr": "0.8540 0.5360 0.6885; 0.2685 0.4394 0.6834; 0.6535 0.1197 0.5918; 0.2111 0.1852 0.5866; 0.0092 0.7732 0.4962; 0.5757 0.8476 0.4954; 0.3792 0.4401 0.4030; 0.9346 0.5057 0.3974; 0.2902 0.1688 0.3080; 0.7507 0.0983 0.3065"}}, "run_times": ["a crystal's r²SCAN+rVV10 relaxation in VASP, with steps from PET-MAD (12 atoms): 255 s on 16 vCPUs (AMD EPYC).", "a search of the faces with the learned potential PET-MAD, 5 runs (60 to 64 atoms): 207 to 643 s each on 16 vCPUs (AMD EPYC, Intel Xeon).", "a film's r²SCAN+rVV10 relaxation in VASP, with steps from PET-MAD, 4 runs (60 to 64 atoms): 554 to 995 s each on 16 vCPUs (AMD EPYC, Intel Xeon).", "relaxations with the learned potential PET-MAD, 3 runs (60 to 64 atoms): 35 to 81 s each on 8 vCPUs (AMD EPYC, Intel Xeon).", "a film's single points in VASP, in r²SCAN+rVV10, r²SCAN, PBEsol and the LDA, with Bader's charges by critic2, 2 runs (60 to 64 atoms): 1,154 to 1,365 s each on 16 vCPUs (AMD EPYC, Intel Xeon).", "a film's one-shot HSE06 single point in VASP, after one in r²SCAN+rVV10 (64 atoms): 1,404 s on 32 vCPUs (AMD EPYC).", "a crystal's single points in VASP, in r²SCAN+rVV10, r²SCAN, PBEsol and the LDA, with Bader's charges by critic2 (12 atoms): 268 s on 8 vCPUs (AMD EPYC).", "a crystal's one-shot HSE06 single point in VASP, after one in r²SCAN+rVV10, 2 runs (12 atoms): 210 to 264 s each on 8 vCPUs (AMD EPYC).", "a crystal's single points in VASP, in r²SCAN+rVV10, r²SCAN, PBEsol and the LDA, with Bader's charges by critic2 (12 atoms): 322 s on 16 vCPUs (AMD EPYC).", "a film's one-shot HSE06 single point in VASP, after one in r²SCAN+rVV10 (60 atoms): 1,545 s on 16 vCPUs (AMD EPYC).", "a molecule's r²SCAN+rVV10 relaxation in VASP, and its single points in the other functionals (2 atoms): 239 s on 16 vCPUs (AMD EPYC)."]}